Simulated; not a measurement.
{"formula": "CoP", "space_group": "Pnma", "property": "magnetic ordering temperature, exchange couplings and magnons", "method": {"name": "r²SCAN linear response, with a classical Monte Carlo", "program": "The DFT code and UppASD 6.0.2"}, "notes": ["The spins are turned slightly, with all the electrons free to relax, and the energy is mapped on E = −Σ J e·e over pairs of unit vectors, so a positive J favours parallel spins.", "The Curie–Weiss temperature is much rougher than an ordering temperature, and can have the wrong sign where couplings compete.", "A coupling's neighbours are the number of such pairs that an atom of its first site has, on average."], "caution": "Some of these results are doubtful; see the notes after them.", "values": {"curie_temperature_K": 79, "mean_field_temperature_K": 95, "curie_weiss_temperature_K": 95, "model_keeps_the_order": true, "magnon_bandwidth_meV": 252, "spin_wave_stiffness_meV_Å2": 428, "exchange_stiffness_pJ_per_m": 2.2, "mean_spins_with_what_they_induce_μB": {"Co": 0.3}, "chief_couplings": [{"pair": "Co–Co", "distance_Å": 2.56, "neighbours": 2, "J_meV": 3.74}, {"pair": "Co–Co", "distance_Å": 2.77, "neighbours": 2, "J_meV": 1.93}, {"pair": "Co–Co", "distance_Å": 3.26, "neighbours": 2, "J_meV": -2.02}, {"pair": "Co–Co", "distance_Å": 3.69, "neighbours": 2, "J_meV": 1.54}, {"pair": "Co–Co", "distance_Å": 4.07, "neighbours": 4, "J_meV": 0.78}, {"pair": "Co–Co", "distance_Å": 4.08, "neighbours": 4, "J_meV": 0.64}, {"pair": "Co–Co", "distance_Å": 5.0, "neighbours": 2, "J_meV": 1.28}]}, "structure": {"cell": {"a": 5.004, "b": 3.259, "c": 5.546}, "sites": [["Co", "4c", -0.0016, 0.25, 0.2014], ["P", "4c", 0.1923, 0.25, 0.581]], "relaxed_in": "r²SCAN", "starting_structure": "a measured one from the Crystallography Open Database"}, "measured": ["Measurements find no magnetic order, down to liquid-helium temperatures, by magnetic susceptibility (Campbell et al., Crystals, 2026)."], "ground_state": {"method": "r²SCAN", "program": "dft", "energy_above_hull_meV_per_atom": 0, "magnetic_order": "ferromagnetic"}, "notes_on_the_results": {"notes": ["In this calculation it is a metal.", "All of one atom's couplings add up to: Co +24.7 meV. The model fades them out between 12 and 24 Å, and each sum is of the faded ones, though the chief couplings are given whole. Couplings that aren't listed change these sums markedly.", "In the model this order is stable against every small turn, so no spiral, canting or other order lies lower.", "Moments this small change their size as they turn, which the model leaves out, so the temperatures may be wrong by a factor of two or more.", "The magnons are from linear spin-wave theory without anisotropy. Their stiffness is the geometric mean of three principal values that run from 210 to 630 meV Å². The higher magnons would be broadened by the electrons' spin flips. The model holds these small moments at a fixed size, so its magnons may be far off.", "The response is on a k-mesh of 1,000 points, with a smearing of 0.1 eV.", "A metal's distant couplings converge slowly. In our test on 142 metals of up to 16 atoms, by the force theorem, a k-mesh 1.5 times as fine, with the couplings faded out by 36 Å, changed the mean-field temperature by a median 1%. It changed those stiffnesses and magnon speeds that we would give as values by a median 3%, and one in ten by over 14%, and it reversed the order's stability against small turns in 9 of the metals.", "The remaining notes are on the crystal's structure and ground state.", "Learned potentials relaxed some other structures of this formula and put them higher, and DFT didn't calculate them, so one may still be lower.", "DFT often gives a metal weak moments that the real one lacks, so this one's may not be real."]}, "run_times": {"this_property": ["r²SCAN single point (8 atoms, 168 k-points, spin-polarised, light settings): 14 s on 4 vCPUs (Intel Xeon).", "r²SCAN single point with exchange couplings (8 atoms, 1,000 k-points, spin-polarised): 7.1 min on 8 vCPUs (Intel Xeon).", "UppASD, classical Heisenberg Monte Carlo temperature scan with the model's ground state and spin waves (4 spins and 5,160 couplings per cell, supercells of some thousands of spins): 7.0 min on 4 vCPUs (AMD EPYC).", "Together these used 86 vCPU-minutes."]}}